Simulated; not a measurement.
{"formula": "Mg4Ir2AlSi", "space_group": "P-6m2", "property": "plasma frequency and Fermi velocity", "method": {"name": "r²SCAN", "program": "The DFT code and BoltzTraP2 26.3.1", "known_error": "In our tests on 28 metals, its plasma frequencies missed the measured ones by 13% in the median and were mostly too high, most of all in the magnets Fe and FeSn, at 1.7 and 2.6 times the measured."}, "notes": ["BoltzTraP2 interpolated the bands from 312 irreducible k-points. The sums over the Fermi surface are at 300 K, without spin–orbit coupling. The plasma frequency is Drude's, unscreened. All electrons are taken to have one mean free path λ, which isn't calculated. Correlations that make electrons heavier are left out."], "values": {"plasma_frequency_eV": 5.08, "rms_fermi_velocity_1e5_m_per_s": 6.41, "resistivity_times_mean_free_path_1e-16_ohm_m2": 14.4, "lowest_plasma_frequency_eV": 1.77, "highest_plasma_frequency_eV": 6.1, "resistivity_times_mean_free_path_along_best_axis_1e-16_ohm_m2": 10.5, "resistivity_times_mean_free_path_along_worst_axis_1e-16_ohm_m2": 54.2}, "structure": {"cell": {"a": 4.216, "c": 8.861}, "sites": [["Mg", "2g", 0, 0, 0.3323], ["Mg", "2h", "1/3", "2/3", 0.1689], ["Ir", "1a", 0, 0, 0], ["Ir", "1d", "1/3", "2/3", 0.5], ["Al", "1e", "2/3", "1/3", 0], ["Si", "1f", "2/3", "1/3", 0.5]], "relaxed_in": "r²SCAN", "starting_structure": "a calculated one from the Open Quantum Materials Database"}, "ground_state": {"method": "r²SCAN", "program": "dft", "energy_above_hull_meV_per_atom": 13, "magnetic_order": "none"}, "notes_on_the_results": {"notes": ["The plasma frequency is 6.10 eV in the ab plane and 1.77 along c, with a root mean square of 5.08. On their own k-mesh, these sums have 0.41 states per eV and atom at the Fermi level.", "The resistivity times λ is 10.5 × 10⁻¹⁶ Ω m² in the ab plane and 54.2 along c, with a harmonic mean of 14.4."]}, "run_times": {"this_property": ["r²SCAN single point with band energies, 2 runs (8 atoms, 500 k-points): 14 s (bands at 64 k-points) and 22 s (bands at 150 k-points) on 4 vCPUs (AMD EPYC).", "r²SCAN single point with band energies, 3 runs (8 atoms, 500 k-points): from 9 s (bands at 312 k-points) to 16 s (bands at 320 k-points) on 16 vCPUs (AMD EPYC), summing to 34 s.", "BoltzTraP2, band interpolation and Boltzmann transport, 3 runs (8 atoms): from 7 s (5 bands, 150 irreducible k-points) to 9 s (5 bands, 312 irreducible k-points) on 4 vCPUs (Intel Xeon), summing to 24 s.", "Together these used 13 vCPU-minutes."]}}